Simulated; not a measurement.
{"formula": "KNdSiS4", "space_group": "P2_1", "property": "band gap under pressure", "method": {"name": "r²SCAN+rVV10, from cells of slightly less and more volume with the shape and atoms relaxed, at 0 K", "program": "our DFT code", "known_error": "In our tests of r²SCAN on nine mostly stiff crystals without moments, the gap's dE/d ln V was on average 1.0 eV from the measured one and its dE/dP 7 meV per GPa, though a soft crystal's error per GPa can be many times that; none of those tests used our PAW files with 4f in the core."}, "notes": ["With 4f held in the core, the band edges are those of the other electrons, and the real crystal may have a 4f level between them.", "The remaining notes are on the crystal's structure and ground state.", "Nd is calculated as trivalent, with its 4f electrons held in the core, so their moment and levels are left out. Its PAW file is pslibrary's, regenerated with an added f projector that was set by agreement with VASP.", "The gap in r²SCAN+rVV10 is usually too narrow, but the 4f levels that are left out, above all Pr's and Tb's, can really lie inside a wide gap, and make the real one narrower still."], "caution": "Some of these results are doubtful; see the notes after them.", "structure": {"cell": {"a": 6.491, "b": 6.612, "c": 8.554, "beta": 107.76}, "sites": [["K", "2a", 0.2244, 0, 0.433], ["Nd", "2a", 0.2708, 0.0147, 0.9488], ["Si", "2a", 0.2849, 0.487, 0.1857], ["S", "2a", 0.0904, 0.4865, 0.3411], ["S", "2a", 0.0971, 0.4497, 0.9353], ["S", "2a", 0.4817, 0.7502, 0.2187], ["S", "2a", 0.4829, 0.75, 0.7674]], "relaxed_in": "r²SCAN+rVV10", "starting_structure": "a calculated one from the Open Quantum Materials Database"}, "values": {"gap_slope_with_pressure_meV_per_GPa": null, "gap_slope_with_log_volume_eV": null, "least_direct_gap_slope_with_log_volume_eV": 2.39, "hydrostatic_bulk_modulus_GPa": 26.7}, "ground_state": {"method": "r²SCAN+rVV10", "program": "our DFT code", "energy_above_hull_meV_per_atom": 0, "band_gap_eV": 2.98, "magnetic_order_without_4f_moments": "none"}, "notes_on_the_results": {"notes": ["With 2% less and more volume (steps of 0.02 in ln V), and the shape and atoms relaxed, the pressure changes by +0.56 and −0.50 GPa, which is a bulk modulus of 26.7 GPa. Each 1% of volume changes a by 0.24%, b by 0.29% and c by 0.40%, and the angles too.", "The r²SCAN+rVV10 gap changes by −57 meV when squeezed and by +44 meV when stretched. Those make no single slope, as the top of the valence bands moves to another k-point when stretched. The squeezed side alone gives a dE/d ln V of 2.87 eV and the stretched side 2.18, and neither counts as a result.", "The least direct gap changes by −51 meV when squeezed and by +44 meV when stretched, so its dE/d ln V is 2.39 eV and its dE/dP is −89.5 meV per GPa."]}, "run_times": {"this_property": ["Our DFT code, r²SCAN+rVV10 relaxation in a fixed cell, 7 runs (14 atoms, 120 k-points): from 22 s (3 steps) to 54 s (5 steps) on 16 vCPUs (AMD EPYC), summing to 4.0 min.", "Our DFT code, r²SCAN+rVV10 single point with band energies, 3 runs (14 atoms, bands at 52 k-points): from 12 s to 17 s (both of those: 24 k-points) on 16 vCPUs (AMD EPYC), summing to 43 s.", "Together these used 76 vCPU-minutes."]}}